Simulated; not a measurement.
{"material": "amorphous SiO₂/largely crystalline HfO₂ with an oxide layer of 50% B and 50% V", "family": "dipole layers between amorphous silica and largely crystalline hafnia", "design": {"dopant": "B", "codopant": "V", "share": 50}, "added_cations_1e14_per_cm2": {"B": 3.63, "V": 3.63}, "method": "Learned potentials made this structure. NEP89 quenched the two films, and PET-MAD relaxed them, and then, with every mass set to 25 u, melted the middle of the stack at 5000 K, held it at 3200 K for 4.5 ps, cooled it to 1400 K in 9 ps and then to 100 K, and relaxed it. r²SCAN at 500 eV (PAW, Γ point, dipole correction) then relaxed it for up to 12 steps, towards 0.12 eV/Å. Atoms tagged 0 stayed where the potentials put them, and those tagged 2 moved as one body. The undoped stacks' and crystalline oxides' values were calculated beforehand in the DFT code, with the same PAW files. A threshold shift is the vacuum step of a blank, which is the same stack with a layer of HfO₂, less this stack's.", "check_against_measurements": "This method missed its check: for six elements, differences between mean shifts were 0.32 V off, where 0.25 was allowed and predicting no change gives 0.44. That supports a large change's direction, and not its size. The other quantities are unchecked. No measured shift was compared for B. No measured shift was compared for V.", "limits": "There is no silicon channel, gate metal or fixed charge, and the layer was put at the interface by hand. The potentials have no explicit long-range electrostatics. PET-MAD's energies favour large dipoles more than r²SCAN's do, so it probably exaggerates differences between layers. The slab's free faces can set its gap. The melt's height is fixed by an assumed volume for each oxide, which the added thickness mostly repeats.", "note": "This is one small glass. Its step scatters from glass to glass by 0.6 to 1.2 V, depending on the layer, so only the mean of many is a prediction. A state's shares are as the DFT code divides it among the atoms, and another division would give other shares.", "zero_of_the_shifts": "The blank only adds HfO₂ to HfO₂, which should shift nothing, yet its vacuum step lies 0.26 ± 0.05 V from that of the stack with no layer, for an unknown cause. So the zero of these shifts is unsure by about that much, and those from the blank were mostly more negative than the measured ones. This layer's mean shift is negative from the blank and positive from the stack with no layer, so the calculation doesn't show which way it moves a threshold.", "threshold_shift_of_all_cells_V": {"mean": -0.164, "standard_error": 0.074, "cells": 119, "mean_from_the_stack_with_no_layer": 0.111}, "r2SCAN": {"vacuum_step_hafnia_less_silica_eV": -3.546, "slab_gap_eV": 0.58, "highest_filled_state_shares": {"O": 0.95, "Si": 0.05, "Hf": 0.0, "B": 0.0, "V": 0.0}, "lowest_empty_state_shares": {"O": 0.29, "Si": 0.0, "Hf": 0.03, "B": 0.01, "V": 0.67}, "threshold_shift_V": 1.755, "largest_force_left_eV_per_angstrom": 0.12, "dopants": {"B": {"effective_coordination_number": 2.68, "oxygen_bond_angstrom": 1.336, "share_of_its_oxygens_on_Si": 0.55, "share_of_its_oxygens_on_Hf": 0.18}, "V": {"effective_coordination_number": 3.86, "oxygen_bond_angstrom": 1.708, "share_of_its_oxygens_on_Si": 0.31, "share_of_its_oxygens_on_Hf": 0.5}}, "Si_O_Si_bridges": 43, "oxygens_on_one_Si": 11, "O_O_bonds": 0}, "structure_from_the_learned_potentials": {"cell_angstrom": [10.5, 10.5, 29.0], "elements": "O O Si O Si O Si O O O O Si O Si O O Si O O O O O O Si O O O O Si O O O Si Si Si O O Si O O Si O Si O O Si Si O O Si O Si Si O Si Si O O O O O O O O O O O Si O O Si Si Hf O O Hf O Hf Hf O O O O O O Hf O Hf O O O O O Hf Hf O Hf Hf O O Hf Hf O O Hf Hf Hf O O Hf O Hf O O O O O O Hf Hf O O O Hf O Hf O O O O O O O O O O O O Hf O O O Hf Hf O B O V O O O O O O O V V B O V B O O O O O O B", "tags": "111000110001001010101111110011110111101001001100010100001011100110110101222222112212222211212222122111211211212111222212121211211121111121121121111111111111111111111111", "positions_angstrom": [[6.943, 2.99, 10.206], [2.816, 5.568, 10.019], [9.616, 6.694, 9.819], [10.055, 2.446, 8.83], [4.059, 4.326, 5.88], [10.076, 6.903, 7.672], [3.297, 6.544, 11.169], [7.86, 1.256, 12.012], [9.13, 8.247, 5.793], [6.52, 6.773, 7.635], [8.006, 0.011, 5.725], [4.512, 9.186, 10.524], [5.602, 4.932, 5.814], [1.937, 6.441, 5.572], [0.631, 7.444, 9.622], [5.473, 0.71, 6.462], [6.34, 6.251, 11.775], [7.048, 4.171, 7.867], [6.758, 7.8, 12.033], [9.766, 10.467, 7.578], [9.11, 0.268, 10.027], [5.604, 8.262, 9.734], [4.16, 0.047, 9.751], [3.192, 1.308, 9.357], [4.933, 4.703, 9.303], [9.488, 6.531, 11.477], [3.003, 5.303, 5.034], [2.064, 6.485, 7.197], [9.187, 0.397, 11.642], [6.179, 3.078, 12.698], [1.62, 3.993, 8.61], [4.734, 6.136, 11.838], [3.913, 1.186, 6.306], [6.01, 8.864, 12.983], [6.449, 4.329, 9.41], [3.587, 2.809, 9.741], [2.205, 6.434, 12.408], [9.46, 9.825, 6.088], [6.968, 5.546, 10.447], [7.665, 1.368, 7.92], [1.809, 9.397, 5.83], [8.274, 7.598, 9.38], [6.841, 5.403, 6.812], [6.835, 9.361, 7.838], [9.122, 9.623, 12.649], [0.268, 3.802, 9.41], [6.793, 7.977, 8.694], [0.389, 10.054, 5.304], [3.007, 0.001, 5.597], [2.801, 2.902, 13.861], [3.948, 2.685, 5.588], [3.294, 4.306, 8.984], [1.074, 7.456, 8.033], [0.328, 6.162, 5.267], [9.141, 1.09, 8.594], [9.542, 6.713, 6.145], [2.395, 2.212, 12.497], [3.537, 4.511, 7.361], [4.229, 3.621, 13.832], [5.124, 8.099, 14.147], [9.748, 5.082, 9.416], [3.166, 1.264, 7.752], [1.465, 8.93, 7.392], [0.686, 3.416, 10.948], [3.305, 8.123, 10.737], [2.218, 7.992, 5.068], [0.052, 1.136, 12.089], [7.431, 2.765, 11.726], [8.254, 5.712, 6.032], [1.802, 1.043, 10.173], [6.946, 0.243, 6.968], [1.234, 1.967, 11.383], [9.812, 8.822, 23.529], [2.808, 2.325, 21.96], [8.057, 4.729, 23.955], [8.06, 0.914, 22.44], [9.806, 2.327, 21.957], [4.559, 0.914, 22.443], [4.584, 5.722, 18.449], [7.938, 1.207, 20.345], [2.808, 7.572, 21.943], [1.06, 9.966, 23.961], [9.873, 8.78, 17.951], [8.063, 9.971, 23.961], [9.81, 5.045, 22.141], [6.31, 8.823, 23.533], [6.308, 10.299, 22.151], [1.061, 6.16, 22.423], [1.069, 6.343, 20.319], [0.786, 3.499, 19.442], [4.556, 9.97, 23.966], [0.943, 8.835, 20.046], [9.815, 7.573, 21.941], [2.81, 3.578, 23.541], [6.309, 3.581, 23.536], [8.057, 2.285, 23.912], [2.627, 2.498, 19.769], [9.808, 3.579, 23.539], [9.811, 10.299, 22.145], [9.021, 9.568, 15.079], [4.761, 10.393, 18.392], [7.877, 5.224, 18.589], [4.561, 2.283, 23.917], [1.18, 10.445, 16.415], [6.581, 8.107, 19.893], [1.06, 0.914, 22.439], [9.723, 2.144, 19.817], [9.763, 5.988, 18.395], [1.06, 7.524, 23.899], [9.796, 7.611, 19.815], [1.06, 4.723, 23.957], [1.255, 5.286, 18.549], [3.17, 4.226, 18.892], [4.753, 9.087, 19.966], [6.31, 5.046, 22.135], [8.062, 7.53, 23.894], [6.305, 2.325, 21.956], [2.812, 5.043, 22.143], [2.875, 8.027, 19.896], [8.06, 6.163, 22.421], [4.757, 6.586, 16.535], [4.561, 4.727, 23.957], [8.062, 6.336, 20.33], [2.809, 8.821, 23.531], [1.109, 1.078, 20.228], [8.333, 9.65, 16.939], [1.055, 2.28, 23.914], [4.501, 6.546, 20.263], [6.66, 9.674, 18.34], [5.886, 1.785, 17.906], [6.312, 7.576, 21.942], [2.827, 9.638, 18.594], [7.167, 5.609, 13.055], [7.889, 1.11, 16.33], [6.485, 6.716, 18.408], [7.68, 3.802, 16.977], [4.563, 7.53, 23.894], [1.712, 7.868, 14.431], [6.434, 2.49, 19.853], [2.81, 10.298, 22.147], [5.92, 4.284, 19.086], [4.524, 1.476, 20.086], [4.56, 6.162, 22.422], [0.833, 10.142, 18.523], [7.018, 8.204, 16.212], [1.175, 3.953, 15.686], [2.953, 1.666, 14.988], [5.362, 8.046, 15.88], [2.732, 6.751, 18.344], [5.036, 9.682, 11.993], [8.293, 3.568, 19.642], [9.787, 0.927, 18.28], [9.74, 5.411, 13.982], [7.059, 9.763, 13.804], [0.704, 2.653, 16.102], [6.87, 2.394, 16.525], [1.885, 1.422, 16.319], [5.5, 3.142, 13.835], [8.325, 8.879, 20.166], [8.888, 5.351, 12.649], [1.929, 7.176, 13.448], [8.72, 3.681, 12.097], [2.648, 1.594, 17.906], [1.74, 3.98, 14.447], [4.64, 9.441, 16.592], [1.176, 4.91, 16.59], [6.001, 2.702, 15.058], [8.446, 9.639, 13.856]]}, "structure_after_r2SCAN": {"cell_angstrom": [10.5, 10.5, 29.0], "elements": "O O Si O Si O Si O O O O Si O Si O O Si O O O O O O Si O O O O Si O O O Si Si Si O O Si O O Si O Si O O Si Si O O Si O Si Si O Si Si O O O O O O O O O O O Si O O Si Si Hf O O Hf O Hf Hf O O O O O O Hf O Hf O O O O O Hf Hf O Hf Hf O O Hf Hf O O Hf Hf Hf O O Hf O Hf O O O O O O Hf Hf O O O Hf O Hf O O O O O O O O O O O O Hf O O O Hf Hf O B O V O O O O O O O V V B O V B O O O O O O B", "tags": "111000110001001010101111110011110111101001001100010100001011100110110101222222112212222211212222122111211211212111222212121211211121111121121121111111111111111111111111", "positions_angstrom": [[6.966, 2.956, 10.191], [2.822, 5.535, 10.046], [9.616, 6.692, 9.799], [10.055, 2.446, 8.83], [4.059, 4.326, 5.88], [10.076, 6.903, 7.672], [3.319, 6.499, 11.19], [7.816, 1.247, 12.054], [9.13, 8.247, 5.793], [6.52, 6.773, 7.635], [8.006, 0.011, 5.725], [4.478, 9.16, 10.496], [5.602, 4.932, 5.814], [1.937, 6.441, 5.572], [0.635, 7.433, 9.623], [5.473, 0.71, 6.462], [6.365, 6.226, 11.753], [7.048, 4.171, 7.867], [6.766, 7.788, 11.983], [9.766, 10.467, 7.578], [9.059, 0.275, 10.028], [5.575, 8.246, 9.713], [4.088, 0.016, 9.751], [3.141, 1.285, 9.344], [4.927, 4.632, 9.329], [9.485, 6.519, 11.471], [3.003, 5.303, 5.034], [2.064, 6.485, 7.197], [9.132, 0.392, 11.634], [6.149, 3.135, 12.654], [1.61, 4.003, 8.606], [4.765, 6.096, 11.841], [3.913, 1.186, 6.306], [5.978, 8.83, 12.915], [6.449, 4.293, 9.398], [3.522, 2.78, 9.771], [2.29, 6.379, 12.492], [9.46, 9.825, 6.088], [6.979, 5.51, 10.434], [7.665, 1.368, 7.92], [1.809, 9.397, 5.83], [8.264, 7.596, 9.394], [6.841, 5.403, 6.812], [6.835, 9.361, 7.838], [9.072, 9.602, 12.631], [0.26, 3.804, 9.397], [6.793, 7.977, 8.694], [0.389, 10.054, 5.304], [3.007, 0.001, 5.597], [2.728, 2.792, 13.776], [3.948, 2.685, 5.588], [3.28, 4.278, 8.98], [1.074, 7.456, 8.033], [0.328, 6.162, 5.267], [9.141, 1.09, 8.594], [9.542, 6.713, 6.145], [2.372, 2.096, 12.413], [3.537, 4.511, 7.361], [4.137, 3.545, 13.765], [5.047, 8.017, 14.019], [9.735, 5.078, 9.415], [3.166, 1.264, 7.752], [1.465, 8.93, 7.392], [0.666, 3.399, 10.94], [3.3, 8.08, 10.778], [2.218, 7.992, 5.068], [-0.001, 1.124, 12.076], [7.422, 2.76, 11.718], [8.254, 5.712, 6.032], [1.718, 1.0, 10.102], [6.946, 0.243, 6.968], [1.176, 1.922, 11.319], [9.6, 8.668, 23.395], [2.597, 2.171, 21.826], [7.846, 4.575, 23.822], [7.849, 0.76, 22.307], [9.595, 2.173, 21.824], [4.348, 0.76, 22.31], [4.383, 5.542, 18.307], [7.743, 1.049, 20.22], [2.597, 7.418, 21.81], [0.848, 9.812, 23.827], [9.664, 8.599, 17.847], [7.852, 9.817, 23.828], [9.599, 4.891, 22.007], [6.099, 8.669, 23.399], [6.097, 10.145, 22.018], [0.85, 6.006, 22.29], [0.868, 6.178, 20.189], [0.589, 3.331, 19.316], [4.345, 9.816, 23.833], [0.724, 8.67, 19.933], [9.604, 7.419, 21.807], [2.599, 3.424, 23.408], [6.098, 3.427, 23.403], [7.846, 2.131, 23.779], [2.426, 2.334, 19.625], [9.597, 3.425, 23.406], [9.6, 10.145, 22.011], [8.937, 9.404, 15.05], [4.527, 10.225, 18.269], [7.669, 5.062, 18.448], [4.35, 2.129, 23.783], [1.04, 10.279, 16.288], [6.349, 7.951, 19.757], [0.848, 0.76, 22.306], [9.528, 1.976, 19.675], [9.552, 5.812, 18.28], [0.848, 7.37, 23.766], [9.582, 7.442, 19.677], [0.849, 4.569, 23.823], [1.054, 5.117, 18.405], [2.962, 4.054, 18.75], [4.518, 8.92, 19.852], [6.098, 4.892, 22.002], [7.851, 7.376, 23.761], [6.094, 2.171, 21.823], [2.6, 4.889, 22.009], [2.653, 7.848, 19.759], [7.849, 6.009, 22.288], [4.624, 6.336, 16.392], [4.35, 4.573, 23.824], [7.856, 6.154, 20.206], [2.598, 8.667, 23.398], [0.906, 0.913, 20.098], [8.124, 9.486, 16.835], [0.844, 2.126, 23.78], [4.293, 6.377, 20.133], [6.426, 9.536, 18.253], [5.646, 1.643, 17.766], [6.1, 7.422, 21.809], [2.601, 9.454, 18.473], [7.19, 5.63, 13.054], [7.709, 0.948, 16.272], [6.28, 6.555, 18.292], [7.403, 3.668, 16.821], [4.352, 7.376, 23.761], [2.284, 7.384, 14.808], [6.232, 2.315, 19.71], [2.598, 10.144, 22.014], [5.721, 4.126, 19.002], [4.324, 1.308, 19.989], [4.349, 6.008, 22.288], [0.625, 9.956, 18.383], [6.781, 8.073, 16.123], [1.006, 3.784, 15.546], [2.851, 1.54, 14.896], [5.134, 7.851, 15.747], [2.538, 6.578, 18.208], [5.028, 9.684, 11.951], [8.098, 3.381, 19.453], [9.596, 0.755, 18.145], [9.747, 5.391, 13.992], [6.999, 9.707, 13.79], [0.56, 2.464, 15.934], [6.658, 2.219, 16.39], [1.749, 1.255, 16.186], [5.398, 3.042, 13.733], [8.106, 8.7, 20.042], [8.905, 5.344, 12.646], [2.274, 6.9, 13.682], [8.704, 3.666, 12.117], [2.514, 1.426, 17.783], [1.653, 3.857, 14.356], [4.419, 9.223, 16.513], [0.922, 4.714, 16.478], [5.816, 2.404, 14.905], [8.382, 9.563, 13.814]]}, "run_times": ["melt and quench of 2 cells with the learned potential PET-MAD, 64 runs (168 atoms): 3,073 to 8,856 s each on 4 vCPUs (AMD EPYC, Intel Xeon).", "r²SCAN relaxation, 128 runs (168 atoms): 133 to 904 s each on 16 vCPUs (AMD EPYC, Intel Xeon).", "HSE06 single point, 4 runs (168 atoms): 426 to 1,150 s each on 16 vCPUs (AMD EPYC, Intel Xeon)."]}